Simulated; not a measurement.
{"formula": "ScZr2Cu", "space_group": "P4mm", "property": "Bader charges", "method": {"name": "r²SCAN, with Bader's analysis of an all-electron density by linearised augmented plane waves (LAPW), on the structure that was relaxed by PAW", "program": "The DFT code, after a first analysis in the DFT code", "known_error": "LAPW is used since a first analysis by PAW showed a very flat density between the atoms. There a small change of the density can create, remove or multiply the electrons outside the atoms, and the DFT code warns that even a small error or strain can change an atom's charge by over 1 e. We give no figure for LAPW's own error, and these values are for one functional, one volume and one k-mesh, and for its default basis. A larger basis can still change or remove a faint maximum."}, "notes": ["Sites are numbered by element in the order of the structure's list, and are given only where an element's atoms differ by 0.05 e or more.", "A Bader charge is not an oxidation state: in a salt it's usually smaller, and in an alloy it also counts how the atoms share the space.", "Our own script averages the atoms' charges, and gives any maximum of the density on a bond between two like atoms of a non-metal or metalloid to those atoms.", "Electrons between the atoms, as in an electride, count as an atom's unless the density has a maximum there."], "caution": "The crystal's structure or ground state is in some doubt; see the notes after the results.", "structure": {"cell": {"a": 3.198, "c": 7.978}, "sites": [["Sc", "1a", 0, 0, 0], ["Zr", "1a", 0, 0, 0.4267], ["Zr", "1b", 0.5, 0.5, 0.7028], ["Cu", "1b", 0.5, 0.5, 0.2084]], "relaxed_in": "r²SCAN", "starting_structure": "a calculated one from the Alexandria database"}, "values": {"mean_charges_e": {"Sc": 1.24, "Zr": 0.17, "Cu": -1.46}, "charges_of_unlike_sites_e": {"Zr1": 0.62, "Zr2": -0.29}, "mean_basin_volumes_Å3": {"Sc": 13.6, "Zr": 22.8, "Cu": 21.9}, "electrons_outside_the_atoms_per_formula_unit": 0.11}, "ground_state": {"method": "r²SCAN", "program": "dft", "energy_above_hull_meV_per_atom": 49, "magnetic_order": "ferromagnetic", "kind_of_order_is_decided_in_this_method": false}, "notes_on_the_results": {"notes": ["The density has maxima away from the nuclei, whose 0.11 electrons per formula unit belong to no atom.", "Those maxima are faint: on the way to a nearby nucleus the density falls by at most 0.048%. The charges of a formula unit's atoms add up to the electrons outside the atoms, and so depend on them too.", "A run by PAW on the same build, with a cutoff of 700 eV, has 0.11 electrons per formula unit outside the atoms, and the same charges within 0.01 e.", "The LAPW run was spin-polarised, and its cell of 4 atoms ended with an absolute magnetisation of 0.75 μB, for the first analysis's 0.74. Its warning lost_moment compares with the moments that it began with.", "The remaining notes are on the crystal's structure and ground state.", "The magnetic order is undecided, since the lowest states are too close to rank with confidence. DFT often gives a metal weak moments that the real one lacks, so this one's may not be real."]}, "run_times": {"this_property": ["r²SCAN single point with Bader charges (4 atoms, 2,700 k-points, spin-polarised): 3.0 min on 4 vCPUs (Intel Xeon).", "r²SCAN all-electron LAPW single point with Bader charges (4 atoms, 2,700 k-points, spin-polarised): 8.4 min on 4 vCPUs (Intel Xeon).", "r²SCAN single point with Bader charges (4 atoms, 2,700 k-points, spin-polarised, 700 eV cutoff): 2.0 min on 4 vCPUs (Intel Xeon).", "Together these used 54 vCPU-minutes."]}}